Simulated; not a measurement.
{"formula": "Ba8AgSn2", "space_group": "C2/m", "property": "Bader charges", "method": {"name": "r²SCAN, with Bader's analysis of the density", "program": "our DFT code", "known_error": "In our tests on over 100 crystals, our DFT code's and VASP's mean charges of an element differed by 0.01 e in the median, and by about 0.3 e at most, in perchlorates, where our DFT code's match a calculation with all the electrons."}, "notes": ["Sites are numbered by element in the order of the structure's list, and are given only where an element's atoms differ by 0.05 e or more.", "A Bader charge is not an oxidation state: in a salt it's usually smaller, and in an alloy it also counts how the atoms share the space.", "Our own script averages the atoms' charges, and gives any maximum of the density on a bond between two like atoms of a non-metal or metalloid to those atoms.", "Electrons between the atoms, as in an electride, count as an atom's unless the density has a maximum there.", "The values leave out spin–orbit coupling."], "caution": "The crystal's structure or ground state is in some doubt; see the notes after the results.", "structure": {"cell": {"a": 22.068, "b": 5.831, "c": 8.17, "beta": 103.7}, "sites": [["Ba", "4i", 0.0928, 0, 0.4375], ["Ba", "4i", 0.1606, 0, 0.9625], ["Ba", "4i", 0.2888, 0, 0.6906], ["Ba", "4i", 0.4649, 0, 0.202], ["Ag", "2a", 0, 0, 0], ["Sn", "4i", 0.3089, 0, 0.2757]], "relaxed_in": "r²SCAN", "starting_structure": "a calculated one from the Alexandria database"}, "values": {"mean_charges_e": {"Ba": 0.81, "Ag": -2.02, "Sn": -2.24}, "charges_of_unlike_sites_e": {"Ba1": 0.67, "Ba2": 0.97, "Ba3": 0.85, "Ba4": 0.76}, "mean_basin_volumes_Å3": {"Ba": 40.8, "Ag": 58.4, "Sn": 62.8}}, "ground_state": {"method": "r²SCAN", "program": "our DFT code", "energy_above_hull_meV_per_atom": 38, "magnetic_order": "antiferromagnetic"}, "notes_on_the_results": {"notes": ["The remaining notes are on the crystal's structure and ground state.", "Only some starts reach its moments, and DFT often gives such a metal moments that the real one lacks, so this one's may not be real.", "In its magnetic order, a distortion shifts atoms by up to 0.02 Å, which is averaged out in the structure that is given."]}, "run_times": {"this_property": ["Our DFT code, r²SCAN single point with Bader charges (22 atoms, 120 k-points, spin-polarised): 18 min on 32 vCPUs (AMD EPYC)."]}}